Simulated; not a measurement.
{"formula": "BaLu2PdO5", "space_group": "P4/mbm", "property": "spin–orbit splittings at the band edges", "method": {"name": "r²SCAN with spin–orbit coupling", "program": "dft", "known_error": "In our tests on 11 semiconductors with no atom heavier than tellurium, r²SCAN's split-off energies were typically 5% under the measured ones (in Carrier and Wei, arXiv:cond-mat/0403409), while its gaps are usually too narrow, and its spin splittings have had only one test against measurement (Sakano et al., arXiv:1205.3005)."}, "notes": ["The bands, and so the gap, were made self-consistent with spin–orbit coupling, with no atom moved.", "The crystal has an inversion, which with time reversal keeps every level twofold, so no band's spins are split.", "r²SCAN puts lutetium's filled 4f level too high, so it may form the valence top here or mix into it, where a real crystal's doesn't.", "Coordinates of k are in the reciprocal axes of the conventional cell.", "The remaining notes are on the crystal's structure and ground state.", "In our tests on compounds of Rh, Ir, Pd, Pt or Au with oxygen or a halogen, the gap in r²SCAN was typically 30 to 50% narrower than HSE06's, which may itself be too wide."], "values": {"r²SCAN_gap_without_the_coupling_eV": 2.32, "r²SCAN_gap_with_the_coupling_eV": 2.31, "valence_top_at": "Z", "conduction_bottom_at": "near k = (0.33, 0.29, 0.5)", "valence_spin_splitting_meV": 0, "valence_spin_splitting_coefficient_α_eV_Å": 0, "conduction_spin_splitting_meV": 0, "conduction_spin_splitting_coefficient_α_eV_Å": 0}, "structure": {"cell": {"a": 6.411, "c": 5.838}, "sites": [["Ba", "2a", 0, 0, 0], ["Lu", "4h", 0.1732, 0.6732, 0.5], ["Pd", "2d", 0, 0.5, 0], ["O", "2b", 0, 0, 0.5], ["O", "8k", 0.3591, 0.8591, 0.2629]], "relaxed_in": "r²SCAN", "starting_structure": "a guess, made by putting other elements into another crystal's structure, and relaxing or resizing it with learned potentials"}, "ground_state": {"method": "r²SCAN", "program": "dft", "energy_above_hull_meV_per_atom": 37, "magnetic_order": "none"}, "notes_on_the_results": {"notes": ["Without the coupling, the valence edge at Z has three levels within 44 meV. With it, the second pair of levels there lies 16 meV lower than the first, and the third 75 meV lower. The closest fit to one threefold level has a split-off energy of 59 meV. That doesn't count as a value, since the fit misses one of the levels by 9.8 meV.", "Without the coupling, the conduction edge isn't a threefold level that lies clear of the other bands, so it gets no split-off energy."]}, "run_times": {"this_property": ["r²SCAN+SOC single point with band energies (18 atoms, 36 k-points, with a search for the band edges over many further k-points): 13 s on 16 vCPUs (Intel Xeon)."]}}